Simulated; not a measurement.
{"formula": "Fe3O4", "space_group": "Fd-3m", "property": "sound speeds, the Debye temperature, and rough estimates of the thermal conductivity", "method": {"name": "Christoffel's equation for sound, starting from the crystal as relaxed in PBEsol", "program": "dft", "run_in": "PBEsol", "by_quantity": ["Debye temperature, longitudinal speed of sound, transverse speed of sound: PBEsol, from the elastic constants"], "in_general": "The elastic constants, from strained cells in the ground state's own method, give the speeds and the Debye temperature. Cahill's model gives the conductivity of a glass, and Slack's formula a rough one for the crystal, with no scattering calculated and the anharmonicity guessed from Poisson's ratio. In our test on 51 measured crystals, with r²SCAN's elastic constants, Slack's was typically off by a factor of 2.6, either way. The ground state's own program gives the stresses. Our own scripts fit the elastic constants to them, and apply the published formulas.", "caveats": ["The ground state's runs didn't search the filling of the open d or f shell, so a state of lower energy, perhaps with a gap, may have been missed."]}, "values": {"longitudinal_sound_speed_of_a_polycrystal_in_km/s": 6.88, "shear_sound_speed_of_a_polycrystal_in_km/s": 3.2, "Debye_mean_of_the_sound_speeds_in_km/s": 3.6, "highest_sound_speed_in_any_direction_in_km/s": 6.98, "lowest_sound_speed_in_any_direction_in_km/s": 2.99, "acoustic_impedance_of_a_polycrystal_in_MRayl": 37.6, "Debye_temperature_from_the_elastic_constants_in_K": 497, "least_lattice_thermal_conductivity_at_300_K_by_Cahill's_model_in_W/(m_K)": 1.27, "lattice_thermal_conductivity_at_300_K_by_Slack's_formula_in_W/(m_K)": null}, "structure": {"origin_choice": 2, "cell": {"a": 8.258}, "sites": [["Fe", "8a", 0.125, 0.125, 0.125], ["Fe", "16d", 0.5, 0.5, 0.5], ["O", "32e", 0.2545, 0.2545, 0.2545]], "relaxed_in": "PBEsol", "starting_structure": "a measured one from the Crystallography Open Database"}, "notes_on_the_results": {"notes": ["Sound, from the elastic constants by the DFT code's PBEsol: in a polycrystal 6.88 km/s lengthwise and 3.20 in shear, from a bulk modulus of 184 GPa, a shear modulus of 56.0 GPa and a density of 5.46 g/cm³. Its acoustic impedance is 37.6 MRayl.", "The three waves' speeds in km/s are 6.75, 3.35 and 3.35 along a. Over all directions they range from 2.99 to 6.98.", "Debye temperature: 497 K, from a mean speed of 3.60 km/s, which is over the single crystal's directions and weights the slowest waves most.", "Cahill's model gives 1.27 W/(m K) at 300 K for the conductivity that its lattice would have as a glass, which is roughly the least that it could have.", "In PBEsol it is a metal, whose electrons carry and scatter heat, so Slack's estimate is left out."]}, "run_times": {"this_calculation": ["PBEsol relaxation in a fixed cell for the elastic constants, 3 runs (14 atoms, 12×12×12 k-mesh, spin-polarised): from 14 s (1 step) to 3.6 min (4 steps) on 16 vCPUs (Intel Xeon), summing to 6.5 min."]}}